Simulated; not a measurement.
{"film": "amorphous Ga–Zn oxide (Ga:Zn = 1:5)", "defect": "an oxygen vacancy", "method": "Plane-wave PAW DFT in VASP 6.6.1, with the potentials In_d, Ga_d_GW, Zn, O and H, at 450 eV, in a periodic amorphous cell of about 72 metal atoms, made self-consistent at the one k-point (¼, ¼, ¼). Each run begins with a rough one in PBEsol, which in a charged cell gives a BRMIX warning, as it starts from neutral atoms. Every run is a single point at a structure that r²SCAN relaxed in our DFT code, in a cell that a learned potential had quenched. A defect's structure is a minimum from a search about one site. It needn't be the lowest there, nor its charge the stable one. The cell has one defect for about 100 O, and a uniform background cancels any charge. Its O are matched to the perfect film's by the least movement, which also names any vacant site, and a distance from the defect is from the nearest of that site and its H. r²SCAN and LAK are meta-GGAs, and HSE06 is a screened hybrid. A hyperfine coupling, as ESR or ENDOR sees it, is between the cell's one unpaired electron and a nucleus, with the atoms at rest, scalar relativity and no spin–orbit coupling. It has an isotropic (Fermi contact) part and a dipolar one, and its principal values include both. The core's polarisation is included for O, and left out for the metals. The nuclear g-factors are 5.586 for ¹H, −0.758 for ¹⁷O, 1.231 for ¹¹⁵In, 1.344 for ⁶⁹Ga and 0.350 for ⁶⁷Zn, from PySCF's table. An atom's spin is that within its own sphere, so the atoms' spins add up to less than one, and H's small sphere holds only about 37% of a neutral H atom's. The spread is the share of the atoms over which the spin lies, by the participation ratio of their spins' sizes. The pattern's standard deviation is that in field of all the ESR lines together, resolved splittings included, from the couplings of all the cell's In, Ga and H, taken as those isotopes, over all directions, at a g of 2 and in a much greater field. It isn't one line's width, and where one nucleus gives most of it, ESR may see separate lines. In, Ga and Zn count as bonded to O within 2.65, 2.35 and 2.5 Å, and to H within 2.45, 2.2 and 2.25, and H to O within 1.3.", "film's_making": "The film is modelled by 7 cubic, periodic and stoichiometric cells of 150 atoms, with no surface and no hydrogen of their own. A learned potential cooled each from a melt, at 30 K/ps from 1,900 to 700 K, at no pressure. Most compositions were cooled more slowly, but those like this one then tend to crystallise. 1 more of this film's cells was dropped for beginning to crystallise. r²SCAN relaxed the cells to zero pressure, though a cube keeps a shear stress of about 1 GPa, and aged them: it put a vacancy (neutral, and +2) or a proton at each O, or a hydride beside each metal atom, relaxed, undid that and relaxed again, and kept any form that was over 0.04 eV lower with no O–O or metal–metal bond. A wider search can still find lower ones. A sputtered or ALD film isn't made so, and its structure may differ.", "known_errors": "Such a form is almost never the stable one, and many sites have none. Of about 2,100, 99% lay over the mean of the two neighbouring charges in HSE06, and a neutral H atom by 1.7 to 3.2 eV. In eight small radicals in r²SCAN, each element's largest principal values were on average within 3% of those of PySCF with all electrons. In another, whose spin lies in a p orbital of O, r²SCAN's isotropic part there was 50% too large, and HSE06's 4%. At a Zn with spin in its d shell, the core's term that is left out can exceed the isotropic coupling. In six defects' cells in r²SCAN, four k-points moved the largest isotropic coupling by at most 3%, though in three the gap closed, so a larger cell, which wasn't tried, might not hold the electron so. LAK's and HSE06's values are at r²SCAN's structure, and would differ at their own. No second code has repeated a film.", "lab_check": "Against the largest principal values at ten nuclei, of interstitial Zn in ZnSe, H in CaF₂, muonium in MgO and the radicals ZnH, GaO and InO, HSE06's median miss was 5%, with eight within 30%, which passes our bars of 15% and three quarters. r²SCAN's was 5%, and LAK's 6%. But the only Ga and In among them, in GaO and InO, were 46 and 68% too small in HSE06, 30 and 44% in r²SCAN, and 10 and 12% in LAK. We found no measured coupling of a vacancy, or in a film.", "series": "Hyperfine couplings: oxygen vacancies in amorphous Ga–Zn oxide (Ga:Zn = 1:5)", "cell": {"name": "cell 5, site 117", "atoms_with_no_defect": "Ga12 Zn60 O78", "side_Å": 12.34, "film's_density_g/cm³": 5.27}, "charge": "+1", "metals_about_the_vacant_site_in_the_perfect_film": "Zn4", "atoms_within_4_Å_of_the_defect_or_described_below,_by_their_numbers_in_this_cell,_xyz_in_Å": "the vacant site: 0.00 0.00 0.00; Zn 19: -0.39 0.47 1.74; Zn 52: 0.44 -2.23 -0.46; Zn 44: 2.23 0.27 -1.18; Zn 56: -0.86 1.32 -2.25; O 137: 2.57 0.86 0.61; O 72: 1.07 1.51 -2.19; O 94: -2.43 0.36 -1.72; Zn 58: -2.97 0.63 0.32; O 79: 2.33 -1.63 -1.11; O 82: -1.20 -2.43 -1.50; Zn 60: 1.59 2.52 0.89; O 117: -0.13 -0.75 3.21; O 122: 0.38 2.25 2.43; O 109: -2.28 1.31 2.11; O 134: 0.95 -3.03 1.24; O 95: -1.81 -2.53 1.51; Zn 39: -2.71 -2.31 -0.11; Zn 53: 1.33 -1.91 2.76; O 140: -1.23 3.15 -1.63; Zn 47: -2.19 -1.34 -2.78; Ga 11: -3.42 0.99 3.58", "about_this_form": ["In r²SCAN this form's highest filled level lies over the conduction edge or within 0.6 eV of it, so in a larger cell the band may take its electrons."], "electrons": "one more than O²⁻, OH⁻, H⁻ and H₂ need", "energy_over_the_mean_of_the_two_neighbouring_charges'_forms_in_HSE06_in_dft,_which_is_positive_if_this_form_is_never_the_stable_one_eV": 0.8, "spin's_spread": {"r²SCAN": 0.056, "LAK": 0.053, "HSE06": 0.043}, "atom_with_the_most_spin_in_its_sphere": {"r²SCAN": "Zn 19", "LAK": "Zn 19", "HSE06": "Zn 19"}, "nuclei,_which_are_any_H_and_the_atoms_with_the_most_spin_or_contact_density": [{"nucleus": "⁶⁷Zn of atom 19", "neighbours": "O at 1.93, 2.06 and 2.10 Å; nearest metal Zn at 2.90 Å", "from_the_defect_Å": 1.84, "in_the_perfect_film": "O at 1.90, 1.93, 1.99 and 2.12 Å; nearest metal Zn at 2.87 Å", "moved_from_there_Å": 0.17, "spin_in_s,_p_and_d": {"r²SCAN": "0.116 0.061 -0.009", "LAK": "0.124 0.064 -0.011", "HSE06": "0.121 0.060 -0.006"}, "isotropic_coupling_MHz": {"r²SCAN": 541, "LAK": 556, "HSE06": 547}, "principal_values_MHz": {"r²SCAN": [531, 532, 559], "LAK": [546, 547, 576], "HSE06": [537, 537, 566]}}, {"nucleus": "¹⁷O of atom 109", "neighbours_(and_how_many_O_each_metal_has)": "Ga at 1.89 Å (4 O), Zn at 1.98 Å (4 O), Zn at 2.03 Å (4 O), Zn at 2.10 Å (3 O)", "from_the_defect_Å": 3.37, "in_the_perfect_film": "Ga at 1.90 Å (4 O), Zn at 2.00 Å (4 O), Zn at 2.03 Å (4 O), Zn at 2.12 Å (4 O)", "moved_from_there_Å": 0.1, "spin_in_s,_p_and_d": {"r²SCAN": "0.009 0.026 0.000", "LAK": "0.009 0.029 0.000", "HSE06": "0.010 0.025 0.000"}, "isotropic_coupling_MHz": {"r²SCAN": -87, "LAK": -85, "HSE06": -92}, "principal_values_MHz": {"r²SCAN": [-82, -83, -98], "LAK": [-80, -80, -95], "HSE06": [-87, -87, -103]}}, {"nucleus": "¹⁷O of atom 117", "neighbours_(and_how_many_O_each_metal_has)": "Zn at 1.92 Å (3 O), Zn at 1.93 Å (3 O), Zn at 1.93 Å (4 O), Zn at 2.28 Å (4 O)", "from_the_defect_Å": 3.29, "in_the_perfect_film": "Zn at 1.93 Å (3 O), Zn at 1.93 Å (4 O), Zn at 1.95 Å (4 O), Zn at 2.22 Å (4 O)", "moved_from_there_Å": 0.01, "spin_in_s,_p_and_d": {"r²SCAN": "0.004 0.030 0.000", "LAK": "0.004 0.034 0.000", "HSE06": "0.005 0.029 0.000"}, "isotropic_coupling_MHz": {"r²SCAN": -36.6, "LAK": -37.6, "HSE06": -39.3}, "principal_values_MHz": {"r²SCAN": [-30.4, -30.5, -48.9], "LAK": [-31.2, -31.3, -50.3], "HSE06": [-32.9, -33.2, -51.8]}}, {"nucleus": "⁶⁷Zn of atom 58", "neighbours": "O at 1.95, 1.98, 2.03 and 2.13 Å; nearest metal Zn at 2.87 Å", "from_the_defect_Å": 3.05, "in_the_perfect_film": "O at 1.93, 1.97, 2.03 and 2.14 Å; nearest metal Zn at 2.84 Å", "moved_from_there_Å": 0.07, "spin_in_s,_p_and_d": {"r²SCAN": "0.006 0.005 0.005", "LAK": "0.005 0.004 0.005", "HSE06": "0.007 0.006 0.004"}, "isotropic_coupling_MHz": {"r²SCAN": 28.0, "LAK": 21.6, "HSE06": 30.5}, "principal_values_MHz": {"r²SCAN": [25.9, 27.0, 31.1], "LAK": [19.4, 20.5, 25.0], "HSE06": [28.4, 29.4, 33.7]}}, {"nucleus": "⁶⁷Zn of atom 52", "neighbours": "O at 1.94, 1.95, 2.09 and 2.26 Å; nearest metal Zn at 2.78 Å", "from_the_defect_Å": 2.32, "in_the_perfect_film": "O at 1.95, 1.96, 1.97 and 2.16 Å; nearest metal Zn at 2.74 Å", "moved_from_there_Å": 0.79, "spin_in_s,_p_and_d": {"r²SCAN": "0.003 0.004 0.005", "LAK": "0.001 0.003 0.007", "HSE06": "0.004 0.005 0.004"}, "isotropic_coupling_MHz": {"r²SCAN": 12.3, "LAK": 5.5, "HSE06": 14.6}, "principal_values_MHz": {"r²SCAN": [10.3, 11.4, 15.2], "LAK": [3.2, 4.5, 8.8], "HSE06": [12.6, 13.5, 17.6]}}, {"nucleus": "⁶⁹Ga of atom 11", "neighbours": "O at 1.83, 1.86, 1.86 and 1.89 Å; nearest metal Zn at 2.91 Å", "from_the_defect_Å": 5.05, "in_the_perfect_film": "O at 1.82, 1.85, 1.86 and 1.90 Å; nearest metal Zn at 2.94 Å", "moved_from_there_Å": 0.11, "spin_in_s,_p_and_d": {"r²SCAN": "0.005 0.004 0.001", "LAK": "0.004 0.004 0.001", "HSE06": "0.004 0.004 0.001"}, "isotropic_coupling_MHz": {"r²SCAN": 92.6, "LAK": 83.7, "HSE06": 83.3}, "principal_values_MHz": {"r²SCAN": [89.6, 89.8, 98.5], "LAK": [80.4, 80.6, 90.1], "HSE06": [80.2, 80.4, 89.2]}}], "ESR_pattern's_standard_deviation_mT": {"whole": {"r²SCAN": 4.5, "LAK": 4.1, "HSE06": 4.1}, "without_the_nucleus_that_adds_most": {"r²SCAN": 2.5, "LAK": 2.3, "HSE06": 2.3}}, "run_times": ["r²SCAN single point with spin, and hyperfine couplings, in VASP (149 atoms): 1,163 s on 16 vCPUs (Intel Xeon).", "LAK single point with spin, and hyperfine couplings, in VASP (149 atoms): 1,194 s on 16 vCPUs (AMD EPYC).", "HSE06 single point with spin, and hyperfine couplings, in VASP (149 atoms): 4,178 s on 32 vCPUs (AMD EPYC)."]}